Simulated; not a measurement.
{"material": "amorphous Ge₁₄Se₄₈Te₃₈", "nominal_atomic_percent": {"Ge": 14.0, "Se": 48.0, "Te": 38.0}, "how_its_cells_were_made": "A learned potential (a NEP) cooled 6 melts of about 100 atoms (starting temperature 1200 K) at 0.7 K/ps, under 0.3 GPa, and another, PET-MAD, annealed them. VASP, in r²SCAN+rVV10 without spin, then relaxed each glass's atoms and volume at 0 K. The melts were cooled under a load, which was chosen to bring six trial glasses near their measured densities. So fast a quench leaves more disorder than a real glass has, and the composition may really crystallise or unmix.", "cell": "Number 5 of 6. One cell's values scatter about the glass's.", "atoms_in_the_cell": {"Ge": 14, "Se": 48, "Te": 38}, "structure": {"method": "A learned potential's quench, last relaxed in r²SCAN+rVV10 by our DFT code.", "cubic_cell_side_angstrom": 14.849, "positions_angstrom": {"Ge": [[11.03, 11.4, 6.18], [2.28, 3.34, 13.47], [5.93, 4.64, 9.45], [13.77, 12.12, 4.04], [1.63, 6.99, 12.84], [14.56, 0.77, 2.93], [10.69, 11.59, 13.14], [1.32, 6.46, 5.16], [1.69, 13.59, 2.03], [14.74, 14.09, 11.09], [11.48, 0.95, 10.71], [2.82, 9.06, 6.09], [7.63, 12.09, 13.36], [13.76, 11.52, 13.68]], "Se": [[1.29, 2.66, 11.39], [13.12, 14.41, 4.39], [3.4, 5.44, 13.28], [9.85, 13.51, 6.19], [0.77, 12.33, 12.45], [6.08, 12.94, 7.39], [14.65, 10.46, 0.77], [12.41, 5.91, 8.13], [6.63, 0.94, 5.25], [8.04, 2.11, 3.75], [12.34, 10.05, 12.4], [6.36, 10.49, 1.61], [2.36, 10.88, 7.53], [7.19, 4.55, 11.47], [13.98, 5.65, 5.44], [0.02, 7.17, 14.56], [2.06, 0.67, 3.4], [6.93, 3.29, 7.77], [3.23, 12.72, 0.49], [10.46, 0.9, 12.89], [1.27, 8.66, 4.25], [5.59, 11.03, 12.73], [9.06, 10.7, 14.65], [2.68, 6.87, 7.06], [14.67, 14.42, 0.86], [9.58, 0.95, 9.26], [0.19, 2.15, 6.93], [0.73, 6.48, 10.68], [3.91, 1.67, 13.96], [12.67, 2.93, 10.23], [3.93, 3.49, 10.08], [12.12, 13.12, 14.25], [9.3, 14.05, 3.14], [12.56, 13.7, 10.25], [0.68, 3.35, 0.35], [13.41, 11.28, 6.25], [1.56, 14.16, 9.37], [10.12, 10.32, 4.32], [4.95, 9.57, 5.07], [3.81, 3.43, 4.78], [7.35, 4.36, 4.13], [13.8, 2.95, 3.19], [5.7, 6.93, 9.14], [1.29, 11.94, 3.77], [14.49, 1.28, 12.36], [2.73, 9.09, 12.96], [9.15, 12.46, 11.54], [9.3, 14.28, 0.77]], "Te": [[6.22, 8.24, 0.15], [9.36, 7.56, 12.92], [7.36, 2.07, 12.06], [2.87, 9.69, 10.43], [12.99, 7.72, 4.1], [6.39, 4.5, 0.71], [5.19, 1.29, 10.18], [8.57, 3.14, 14.62], [10.71, 4.49, 1.94], [10.52, 6.47, 4.0], [4.01, 10.99, 2.28], [0.24, 14.47, 7.23], [10.56, 10.43, 8.59], [6.98, 14.32, 14.57], [12.51, 10.54, 2.27], [10.67, 7.59, 0.52], [11.88, 2.33, 14.45], [6.01, 11.71, 9.55], [8.11, 9.37, 8.01], [4.66, 2.47, 1.41], [10.91, 5.41, 12.07], [10.9, 0.81, 7.06], [4.18, 6.84, 1.91], [7.77, 12.15, 3.87], [5.55, 7.17, 4.26], [0.27, 8.91, 10.08], [13.81, 4.87, 14.04], [8.3, 5.0, 6.43], [4.76, 13.28, 11.68], [11.47, 7.34, 10.08], [10.95, 3.83, 8.43], [11.31, 2.47, 3.77], [2.53, 3.13, 7.0], [2.29, 4.85, 3.3], [3.83, 12.59, 6.03], [8.43, 7.04, 9.58], [8.31, 7.6, 2.05], [5.49, 14.02, 3.77]]}}, "density": {"method": "The volume that VASP's r²SCAN+rVV10 gave after the learned potential's quench.", "known_error": "It was about 4% under the measured density in 32 chalcogenide glasses and films.", "g_per_cm3": 4.9}, "thermal_conductivity": {"method": "Calculated by the harmonic theory of Allen and Feldman, in r²SCAN+rVV10 without spin, by our plane-wave PAW DFT code. That relaxed the cell's atoms again at its volume, to 0.003 eV/Å, and found its force constants by perturbation theory, at 300 eV and Γ. They were interpolated to 4×4×4 wavevectors, with the long-ranged forces of the Born charges. A mode's diffusivity sums its couplings to the others by the heat flux, and we gave that sum's delta function a Gaussian's standard deviation of 0.32 meV, which is four spacings of the lower half of the modes. The modes have Bose–Einstein statistics, and the structure is frozen at every temperature. Anharmonicity, the long free paths of sound waves, any electrons' heat and a film's interfaces are left out.", "known_error": "It usually reads low, and it failed its check on changes. For about 35 chalcogenide glasses and films at room temperature, it gave a median of about 0.75 of the measured value, and 0.6 to 1.15 for eight in ten. Most bulk selenides read about 0.7, as did Ge₂Sb₂Te₅, the best-measured film, while one laboratory's films and two Te-rich glasses mostly read high. It followed the changes among bulk Ge–Ga–Se glasses, but among like tellurides it did worse than assuming none. Other temperatures are unchecked, and many such glasses soften or crystallise below 600 K.", "at_300_k_w_per_m_k": 0.129, "along_x_y_and_z_at_300_k_w_per_m_k": [0.133, 0.127, 0.128], "by_temperature_w_per_m_k": {"100 K": 0.121, "150 K": 0.126, "200 K": 0.128, "250 K": 0.129, "300 K": 0.129, "400 K": 0.13, "500 K": 0.13, "600 K": 0.13}}, "dielectric_response": {"method": "Perturbation theory in r²SCAN+rVV10 by our DFT code, on one shifted k-point, with the ions' part from the harmonic modes at Γ. One soft mode can dominate that part in a cell.", "known_error": "These weren't checked against measurements, and defect levels in a quenched cell's gap can inflate them. In 99 chalcogenide cells the electronic constant was a median 6% above that of a method in VASP, and the static one 9%. In this cell, the program warned that the k-points may be too few for this response.", "electronic_dielectric_constant": 12.0, "static_dielectric_constant": 24.2, "mean_born_charges_e": {"Ge": 2.64, "Se": -1.12, "Te": 0.44}}, "run_times": ["r²SCAN+rVV10 relaxation, perturbation theory with a field and Allen–Feldman sums in our DFT code (100 atoms): 2,988 s on 16 vCPUs (AMD EPYC)."]}